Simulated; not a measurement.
{"material": "amorphous SiO₂/largely crystalline HfO₂ with an oxide layer of 75% Mg and 25% Pr", "family": "dipole layers between amorphous silica and largely crystalline hafnia", "design": {"dopant": "Mg", "codopant": "Pr", "share": 25}, "added_cations_1e14_per_cm2": {"Mg": 5.44, "Pr": 1.81}, "method": "Learned potentials made this structure. NEP89 quenched the two films, and PET-MAD relaxed them, and then, with every mass set to 25 u, melted the middle of the stack at 5000 K, held it at 3200 K for 4.5 ps, cooled it to 1400 K in 9 ps and then to 100 K, and relaxed it. r²SCAN in our DFT code at 500 eV (PAW, Γ point, dipole correction) then relaxed it for up to 12 steps, towards 0.12 eV/Å. Atoms tagged 0 stayed where the potentials put them, and those tagged 2 moved as one body. The undoped stacks' and crystalline oxides' values were calculated beforehand in our DFT code, with the same PAW files. A threshold shift is the vacuum step of a blank, which is the same stack with a layer of HfO₂, less this stack's. The learned potential is poor for open 4f shells, so it melted La in place of Pr, and only the DFT relaxation tells the two apart. There Pr is trivalent, with its 4f electrons held in the core, so their levels are left out of the gap.", "check_against_measurements": "This method missed its check: for six elements, differences between mean shifts were 0.32 V off, where 0.25 was allowed and predicting no change gives 0.44. That supports a large change's direction, and not its size. The other quantities are unchecked. No measured shift was compared for Pr.", "limits": "There is no silicon channel, gate metal or fixed charge, and the layer was put at the interface by hand. The potentials have no explicit long-range electrostatics. PET-MAD's energies favour large dipoles more than r²SCAN's do, so it probably exaggerates differences between layers. The slab's free faces can set its gap. The melt's height is fixed by an assumed volume for each oxide, which the added thickness mostly repeats.", "note": "This is one small glass. Its step scatters from glass to glass by 0.6 to 1.2 V, depending on the layer, so only the mean of many is a prediction. A state's shares are as our DFT code divides it among the atoms, and another division would give other shares.", "caution": "Some of these results are doubtful; see the notes after them.", "zero_of_the_shifts": "The blank only adds HfO₂ to HfO₂, which should shift nothing, yet its vacuum step lies 0.26 ± 0.05 V from that of the stack with no layer, for an unknown cause. So the zero of these shifts is unsure by about that much, and those from the blank were mostly more negative than the measured ones.", "threshold_shift_of_all_cells_V": {"mean": -0.412, "standard_error": 0.072, "cells": 128, "mean_from_the_stack_with_no_layer": -0.147}, "r2SCAN": {"vacuum_step_hafnia_less_silica_eV": -0.356, "slab_gap_eV": 4.015, "highest_filled_state_shares": {"O": 0.94, "Si": 0.04, "Hf": 0.0, "Mg": 0.02, "Pr": 0.0}, "lowest_empty_state_shares": {"O": 0.41, "Si": 0.0, "Hf": 0.59, "Mg": 0.0, "Pr": 0.0}, "threshold_shift_V": -1.498, "largest_force_left_eV_per_angstrom": 0.088, "dopants": {"Mg": {"effective_coordination_number": 3.82, "oxygen_bond_angstrom": 1.997, "share_of_its_oxygens_on_Si": 0.85, "share_of_its_oxygens_on_Hf": 0.3}, "Pr": {"effective_coordination_number": 5.71, "oxygen_bond_angstrom": 2.442, "share_of_its_oxygens_on_Si": 0.58, "share_of_its_oxygens_on_Hf": 0.67}}, "Si_O_Si_bridges": 38, "oxygens_on_one_Si": 20, "O_O_bonds": 0}, "structure_from_the_learned_potentials": {"cell_angstrom": [10.5, 10.5, 28.0], "elements": "O O O O O O O O O O Si O O Si O Si O Si Si Si O O Si O Si Si O O O O O O O O O Si Si Si Si O O O O Si Si Si Si O O O O O O Si O Si Si Si O Si Si O O O Si O O O O O O O Hf O O Hf O O O Hf Hf O Hf O Hf Hf Hf Hf O Hf O O Hf O O O Hf Hf Hf O O O O O O O O O O O O Hf Hf O Hf Hf O O O Hf O O Hf O O O O O Hf O O O O O O Hf O O Hf O O O O Hf O O O O O Mg Mg Pr Pr O Mg Mg O O Mg O Mg", "tags": "00000010100110011001011100111000000101111111001101010010101110101011111111121122221111221121212211222221111222121122121111112121212212212211222211111111111111111", "positions_angstrom": [[5.554, 1.892, 6.023], [6.562, 4.452, 5.515], [10.26, 9.547, 7.46], [0.335, 1.472, 8.579], [4.855, 10.169, 7.387], [3.696, 0.195, 5.047], [10.243, 5.76, 12.396], [0.95, 10.071, 5.133], [0.402, 8.728, 12.334], [6.982, 8.707, 7.488], [5.445, 3.518, 6.317], [0.78, 3.305, 11.924], [5.899, 1.003, 13.726], [2.313, 3.588, 5.951], [0.058, 5.784, 7.726], [3.496, 7.736, 9.531], [9.363, 4.794, 14.753], [0.138, 5.9, 6.111], [1.889, 1.726, 8.183], [2.498, 5.735, 14.008], [4.656, 7.613, 8.292], [2.037, 7.216, 8.96], [0.742, 2.466, 17.959], [7.718, 3.748, 9.722], [2.177, 0.62, 5.507], [10.296, 10.442, 8.789], [8.686, 2.997, 11.906], [10.228, 0.786, 11.802], [6.084, 2.773, 11.682], [8.821, 9.131, 5.43], [3.919, 3.954, 5.859], [5.776, 3.847, 7.907], [0.394, 7.495, 5.762], [2.238, 0.575, 7.115], [6.264, 9.827, 5.247], [6.17, 1.726, 15.195], [7.304, 8.705, 5.875], [3.311, 0.26, 10.534], [0.649, 6.376, 9.145], [6.5, 2.931, 17.925], [8.743, 0.09, 9.366], [6.494, 6.002, 9.601], [3.478, 9.387, 9.677], [0.995, 4.861, 11.709], [7.601, 5.665, 5.957], [6.919, 4.729, 8.711], [7.59, 9.908, 10.368], [3.713, 6.732, 14.306], [7.612, 5.646, 7.579], [4.033, 7.034, 10.827], [9.173, 5.46, 5.51], [7.968, 8.422, 10.842], [2.057, 3.175, 7.498], [10.387, 9.056, 5.918], [0.69, 9.766, 9.905], [5.102, 0.3, 5.903], [7.373, 3.75, 11.413], [5.566, 8.991, 8.253], [0.989, 5.099, 10.104], [0.74, 10.047, 11.571], [5.941, 1.221, 12.102], [7.103, 7.134, 5.42], [7.04, 5.156, 12.053], [1.957, 2.213, 5.084], [10.018, 6.116, 14.028], [1.336, 4.87, 5.601], [6.178, 9.654, 9.586], [9.088, 7.41, 14.07], [4.65, 0.7, 11.307], [9.863, 7.104, 9.764], [2.807, 1.462, 9.49], [7.254, 0.402, 11.587], [4.388, 3.067, 17.653], [8.155, 7.108, 19.295], [8.371, 4.291, 19.631], [1.338, 7.161, 21.421], [1.946, 9.196, 16.047], [1.169, 2.621, 16.373], [8.337, 5.796, 22.897], [10.088, 4.496, 22.526], [4.84, 1.912, 21.424], [4.84, 5.793, 22.893], [9.664, 5.576, 18.781], [5.387, 4.993, 16.883], [0.934, 0.342, 15.85], [7.456, 4.732, 15.59], [6.586, 9.745, 22.523], [6.59, 4.5, 22.524], [7.39, 2.799, 14.954], [6.426, 8.256, 18.701], [6.586, 8.272, 21.131], [3.195, 6.986, 17.208], [1.337, 1.91, 21.425], [6.608, 0.661, 16.372], [1.336, 8.601, 22.946], [8.336, 0.543, 22.9], [4.893, 6.668, 15.915], [9.749, 10.305, 18.915], [10.086, 9.747, 22.524], [3.088, 3.022, 21.14], [10.088, 3.022, 21.138], [8.334, 8.602, 22.943], [4.841, 3.352, 22.95], [1.572, 1.858, 19.237], [2.335, 5.412, 12.426], [8.02, 5.384, 17.363], [4.722, 1.7, 19.254], [4.834, 0.543, 22.896], [10.088, 8.272, 21.134], [3.088, 8.274, 21.134], [1.048, 6.315, 14.573], [8.337, 7.16, 21.419], [3.285, 5.769, 18.859], [6.469, 6.15, 14.768], [4.837, 7.161, 21.419], [3.089, 4.496, 22.526], [1.421, 6.763, 19.294], [1.338, 5.792, 22.894], [0.163, 6.313, 17.085], [6.676, 4.788, 18.915], [9.988, 9.002, 17.29], [8.4, 1.405, 19.351], [1.297, 7.955, 17.457], [3.201, 1.272, 17.185], [8.338, 3.353, 22.95], [0.129, 3.903, 18.26], [10.085, 5.744, 20.938], [4.706, 4.318, 19.305], [8.338, 1.91, 21.426], [5.009, 6.924, 19.289], [1.337, 3.35, 22.953], [3.08, 0.494, 20.939], [5.076, 9.778, 18.745], [3.088, 5.745, 20.94], [10.083, 0.494, 20.94], [3.19, 0.214, 18.835], [4.837, 8.601, 22.947], [6.585, 0.495, 20.94], [6.618, 0.963, 18.532], [1.453, 9.599, 18.839], [1.334, 0.542, 22.898], [6.589, 5.745, 20.936], [6.59, 3.023, 21.136], [3.086, 9.748, 22.524], [6.202, 7.982, 16.764], [9.644, 0.183, 14.99], [1.596, 1.263, 14.287], [2.271, 0.063, 11.729], [10.295, 1.144, 17.584], [1.215, 4.715, 16.397], [9.519, 7.604, 11.757], [9.897, 2.213, 13.721], [8.311, 8.983, 15.696], [2.74, 4.256, 17.689], [2.864, 2.484, 15.083], [7.998, 7.235, 9.21], [4.811, 2.544, 15.6], [2.591, 4.385, 14.882], [5.657, 6.256, 11.335], [7.819, 9.712, 18.384], [10.062, 2.354, 10.685]]}, "structure_after_r2SCAN": {"cell_angstrom": [10.5, 10.5, 28.0], "elements": "O O O O O O O O O O Si O O Si O Si O Si Si Si O O Si O Si Si O O O O O O O O O Si Si Si Si O O O O Si Si Si Si O O O O O O Si O Si Si Si O Si Si O O O Si O O O O O O O Hf O O Hf O O O Hf Hf O Hf O Hf Hf Hf Hf O Hf O O Hf O O O Hf Hf Hf O O O O O O O O O O O O Hf Hf O Hf Hf O O O Hf O O Hf O O O O O Hf O O O O O O Hf O O Hf O O O O Hf O O O O O Mg Mg Pr Pr O Mg Mg O O Mg O Mg", "tags": "00000010100110011001011100111000000101111111001101010010101110101011111111121122221111221121212211222221111222121122121111112121212212212211222211111111111111111", "positions_angstrom": [[5.554, 1.892, 6.023], [6.562, 4.452, 5.515], [10.26, 9.547, 7.46], [0.335, 1.472, 8.579], [4.855, 10.169, 7.387], [3.696, 0.195, 5.047], [10.357, 5.691, 12.345], [0.95, 10.071, 5.133], [0.45, 8.689, 12.307], [6.982, 8.707, 7.488], [5.445, 3.518, 6.317], [0.83, 3.22, 11.868], [5.928, 0.911, 13.637], [2.313, 3.588, 5.951], [0.058, 5.784, 7.726], [3.502, 7.747, 9.526], [9.539, 4.636, 14.668], [0.138, 5.9, 6.111], [1.889, 1.726, 8.183], [2.636, 5.551, 13.886], [4.656, 7.613, 8.292], [2.048, 7.203, 8.961], [0.884, 2.268, 17.847], [7.745, 3.75, 9.704], [2.177, 0.62, 5.507], [10.296, 10.442, 8.789], [8.714, 2.972, 11.903], [10.24, 0.746, 11.767], [6.111, 2.778, 11.66], [8.821, 9.131, 5.43], [3.919, 3.954, 5.859], [5.776, 3.847, 7.907], [0.394, 7.495, 5.762], [2.238, 0.575, 7.115], [6.264, 9.827, 5.247], [6.295, 1.584, 15.096], [7.304, 8.705, 5.875], [3.324, 0.263, 10.5], [0.673, 6.344, 9.142], [6.64, 2.722, 17.825], [8.74, 0.08, 9.329], [6.477, 5.991, 9.607], [3.487, 9.401, 9.627], [1.07, 4.767, 11.635], [7.601, 5.665, 5.957], [6.919, 4.729, 8.711], [7.62, 9.886, 10.348], [3.91, 6.477, 14.163], [7.612, 5.646, 7.579], [4.048, 7.085, 10.837], [9.173, 5.46, 5.51], [8.028, 8.422, 10.857], [2.057, 3.175, 7.498], [10.387, 9.056, 5.918], [0.696, 9.743, 9.882], [5.102, 0.3, 5.903], [7.42, 3.742, 11.404], [5.566, 8.991, 8.253], [1.033, 5.03, 10.037], [0.765, 10.015, 11.549], [5.97, 1.216, 12.034], [7.103, 7.134, 5.42], [7.092, 5.154, 12.027], [1.957, 2.213, 5.084], [10.175, 5.996, 13.985], [1.336, 4.87, 5.601], [6.201, 9.609, 9.591], [9.235, 7.279, 14.074], [4.678, 0.71, 11.239], [9.889, 7.045, 9.794], [2.816, 1.474, 9.478], [7.286, 0.415, 11.526], [4.519, 2.883, 17.55], [8.29, 6.91, 19.176], [8.53, 4.094, 19.531], [1.476, 6.95, 21.294], [2.044, 9.003, 15.886], [1.235, 2.441, 16.241], [8.475, 5.584, 22.769], [10.226, 4.284, 22.398], [4.978, 1.7, 21.297], [4.978, 5.581, 22.766], [9.826, 5.382, 18.667], [5.583, 4.809, 16.738], [1.03, 0.155, 15.716], [7.593, 4.589, 15.486], [6.724, 9.533, 22.396], [6.728, 4.288, 22.396], [7.527, 2.643, 14.848], [6.552, 8.07, 18.595], [6.724, 8.061, 21.004], [3.343, 6.797, 17.08], [1.475, 1.699, 21.298], [6.729, 0.478, 16.228], [1.474, 8.39, 22.819], [8.473, 0.331, 22.773], [5.053, 6.48, 15.802], [9.886, 10.074, 18.801], [10.223, 9.535, 22.397], [3.226, 2.81, 21.012], [10.226, 2.811, 21.01], [8.472, 8.39, 22.816], [4.979, 3.141, 22.823], [1.754, 1.675, 19.107], [2.45, 5.277, 12.301], [8.191, 5.181, 17.258], [4.845, 1.511, 19.133], [4.972, 0.331, 22.768], [10.226, 8.06, 21.006], [3.225, 8.062, 21.006], [1.224, 6.197, 14.478], [8.475, 6.949, 21.291], [3.41, 5.582, 18.735], [6.664, 6.046, 14.678], [4.974, 6.949, 21.292], [3.227, 4.284, 22.399], [1.54, 6.556, 19.162], [1.476, 5.58, 22.767], [0.318, 6.098, 16.956], [6.844, 4.574, 18.799], [10.111, 8.786, 17.177], [8.539, 1.176, 19.222], [1.434, 7.759, 17.301], [3.312, 1.1, 17.048], [8.476, 3.142, 22.823], [0.283, 3.702, 18.178], [10.223, 5.532, 20.811], [4.845, 4.149, 19.166], [8.476, 1.698, 21.298], [5.124, 6.752, 19.167], [1.475, 3.138, 22.826], [3.218, 0.283, 20.812], [5.22, 9.601, 18.636], [3.226, 5.534, 20.812], [10.221, 0.282, 20.813], [3.323, 0.03, 18.699], [4.975, 8.389, 22.82], [6.723, 0.283, 20.812], [6.753, 0.765, 18.414], [1.604, 9.387, 18.705], [1.472, 0.33, 22.771], [6.727, 5.533, 20.809], [6.728, 2.812, 21.009], [3.224, 9.536, 22.397], [6.309, 7.828, 16.664], [9.71, 0.098, 14.908], [1.69, 1.09, 14.172], [2.295, 0.039, 11.69], [10.466, 0.922, 17.51], [1.34, 4.507, 16.272], [9.567, 7.545, 11.775], [9.998, 2.14, 13.699], [8.374, 8.876, 15.63], [2.884, 4.078, 17.535], [2.994, 2.28, 14.965], [8.02, 7.192, 9.269], [4.951, 2.41, 15.516], [2.666, 4.175, 14.723], [5.626, 6.198, 11.357], [7.947, 9.514, 18.211], [10.055, 2.321, 10.661]]}, "notes_on_the_results": {"known_limit": "Where our DFT code holds a lanthanide's 4f shell in the core, it uses pslibrary's PAW files with an added f projector. That projector was set by agreement with VASP, so a repeat in VASP isn't wholly independent. "}, "run_times": ["melt and quench of 2 cells with the learned potential PET-MAD, 64 runs (161 atoms): 2,188 to 4,863 s each on 4 vCPUs (AMD EPYC, Intel Xeon).", "r²SCAN relaxation in our DFT code, 128 runs (161 atoms): 121 to 919 s each on 16 vCPUs (AMD EPYC, Intel Xeon).", "HSE06 single point in our DFT code, 4 runs (161 atoms): 596 to 662 s each on 16 vCPUs (AMD EPYC)."]}